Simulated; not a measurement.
{"film": "amorphous In–Ga oxide (In:Ga = 3:1)", "defect": "one H in an oxygen vacancy", "method": "Plane-wave PAW DFT in VASP 6.6.1, with the potentials In_d, Ga_d_GW, Zn, O and H, at 450 eV, in a periodic amorphous cell of about 72 metal atoms, made self-consistent at the one k-point (¼, ¼, ¼). Each run begins with a rough one in PBEsol, which in a charged cell gives a BRMIX warning, as it starts from neutral atoms. Every run is a single point at a structure that r²SCAN relaxed in our DFT code, in a cell that a learned potential had quenched. A defect's structure is a minimum from a search about one site. It needn't be the lowest there, nor its charge the stable one. The cell has one defect for about 100 O, and a uniform background cancels any charge. Its O are matched to the perfect film's by the least movement, which also names any vacant site, and a distance from the defect is from the nearest of that site and its H. r²SCAN and LAK are meta-GGAs, and HSE06 is a screened hybrid. A shift is a core electron's binding energy, as XPS sees it, less its element's mean in the perfect cell. An initial-state shift has no hole, and is that of the depth of r²SCAN's 1s level, for the metals too. A shift with the hole comes from the cost in total energy of taking an electron from one atom's O 1s, In 3d, Ga 2p or Zn 2p shell and out of the cell, while the valence electrons relax, without spin, and the atoms and the other core electrons are held. That cost less the 1s level's depth is set against its mean over eight O, or two atoms of that metal, drawn at random from the perfect cell, and the difference is added to the initial-state shift. A defect's cell is aligned with the perfect one on the levels of the half of the atoms that lie furthest from the defect. The atoms described are any hydroxyl's O, the nearest metal to any H on metal and, where electrons are trapped, the nearby metal or pair of metals whose spheres gain most s electrons in r²SCAN. Beside an H, those must also match the metals that hold the electrons in our DFT code. If that leaves no O or no metal, the most changed one is added, which is that within 4 Å whose 1s level the defect moves most, up or down. In, Ga and Zn count as bonded to O within 2.65, 2.35 and 2.5 Å, and to H within 2.45, 2.2 and 2.25, and H to O within 1.3.", "film's_making": "The film is modelled by 8 cubic, periodic and stoichiometric cells of 180 atoms, with no surface and no hydrogen of their own. A learned potential cooled each from a melt, at 10 K/ps from 1,900 to 700 K, at no pressure. r²SCAN relaxed the cells to zero pressure, though a cube keeps a shear stress of about 1 GPa, and aged them: it put a vacancy (neutral, and +2) or a proton at each O, or a hydride beside each metal atom, relaxed, undid that and relaxed again, and kept any form that was over 0.04 eV lower with no O–O or metal–metal bond. A wider search can still find lower ones. A sputtered or ALD film isn't made so, and its structure may differ.", "known_errors": "An initial-state shift can have the wrong sign beside a defect: in our first 450 or so defects, r²SCAN's hole added 0.4 to 1.0 eV at a hydroxyl, and took 0.3 to 1.0 eV from a metal with trapped electrons, 0.2 ± 0.1 from a hydride's metal and 0.1 ± 0.2 from an O beside a vacancy. Beside a charged defect that was alone, with no free carriers, the shifts would be roughly 0.2 eV higher for each positive charge and lower for each negative one, which can be 100% of them, and that isn't added. The few drawn atoms leave the zero of the shifts with a hole unsure by about 0.04 eV, or 8% of a shift of 0.5 eV. In five defects' cells, a cutoff of 600 eV or four k-points moved r²SCAN's shifts by at most 0.01 eV, or 2% of their mean size. Between gases, such shifts were within about 5% of those of PySCF with all electrons, though each metal had only two or three gases. No larger cell was tried, and no second code has repeated a film.", "lab_check": "Against hydroxyls' measured O 1s shifts in eight crystalline hydroxides and oxyhydroxides, r²SCAN's were 14% (0.16 eV) off on average, mostly too small, which passes our bar of 25%. LAK's and HSE06's were 12% off. In amorphous InGaZnO₄, ZnGa₂O₄ and ZnAl₂O₄, seven separations of O 1s from a metal's line, less the same in that metal's own oxide, were 92% (0.23 eV) off in r²SCAN, which misses that bar, though the sources themselves scatter by 0.1 to 0.3 eV. The shifts of metal–metal bonds in GaSe and InSe had the right sign and were 33% too small, but are too few for a test. No shift at a vacancy or a hydride was checked.", "series": "XPS shifts: single H atoms in oxygen vacancies in amorphous In–Ga oxide (In:Ga = 3:1)", "cell": {"name": "cell 3, site 103", "atoms_with_no_defect": "In54 Ga18 O108", "side_Å": 13.35, "film's_density_g/cm³": 6.51}, "charge": "−1", "hydrogen_is": "H on metal", "metals_about_the_vacant_site_in_the_perfect_film": "In4", "atoms_within_4_Å_of_the_defect_or_described_below,_by_their_numbers_in_this_cell,_xyz_in_Å": "the vacant site: 0.91 -0.37 -2.13; H 179: 0.00 0.00 0.00; Ga 54: 2.19 0.52 -2.53; In 10: 1.59 -0.60 0.05; In 51: -1.51 0.02 -1.34; In 12: 1.07 -1.76 -3.78; O 152: -1.78 -1.45 0.11; O 159: -0.67 1.97 -1.42; O 127: -0.64 -2.37 -2.38; O 81: -0.68 1.37 2.04; O 177: 2.52 1.27 -0.72; In 27: -2.03 -0.18 1.95; O 115: 1.82 2.27 -2.95; O 92: 2.48 -2.88 -2.63; In 39: -1.38 2.62 0.55; O 111: 2.38 0.47 1.84; O 87: -2.92 0.95 0.09; O 104: -0.52 -1.35 2.72; O 134: 0.04 -0.45 -5.11; O 113: 1.18 -2.90 0.18; O 170: 3.94 -0.04 -3.02; O 106: 3.49 -1.38 -0.22; In 37: 1.19 2.04 2.70; In 14: -0.26 -3.14 1.72; O 140: -2.56 -0.35 -3.10; In 24: 1.42 3.14 -1.04; O 120: 0.67 3.44 0.96; Ga 65: -1.75 -0.46 -4.87; In 43: 4.38 -2.02 -2.06; In 45: 0.15 -4.05 -1.33", "about_this_form": ["In r²SCAN this form's highest filled level lies over the conduction edge or within 0.3 eV of it, so in a larger cell the band may take its electrons.", "Its H is bonded as at charge +1, and metals nearby trap the two further electrons. Except in Ga-rich films with no In, such forms nearly always lie over their site's form at +1 in HSE06, even with the Fermi level at the conduction edge."], "atoms": [{"line": "O 1s of atom 113", "is": "the most changed O within 4 Å", "neighbours_(and_how_many_O_each_metal_has)": "In at 2.12 Å (5 O), In at 2.16 Å (5 O), In at 2.27 Å (5 O), In at 2.34 Å (4 O)", "from_the_defect_Å": 3.14, "in_the_perfect_film": "In at 2.15 Å (5 O), In at 2.19 Å (6 O), In at 2.24 Å (5 O), In at 2.36 Å (6 O)", "moved_from_there_Å": 0.18, "initial-state_shift_in_r²SCAN_eV": 0.3, "of_which_the_change_from_the_perfect_film_eV": 0.45, "shift_with_the_hole_eV": {"r²SCAN": 0.08, "LAK": 0.07, "HSE06": 0.08}}, {"line": "In 3d of atom 10", "is": "the nearest metal to an H on metal", "neighbours": "O at 2.07, 2.22, 2.23 and 2.34 Å; H at 1.70 Å; nearest metal Ga at 2.88 Å", "from_the_defect_Å": 1.7, "in_the_perfect_film": "O at 2.03, 2.06, 2.21, 2.31, 2.33 and 2.36 Å; nearest metal Ga at 2.93 Å", "moved_from_there_Å": 0.13, "s_electrons_gained_in_r²SCAN": 0.08, "initial-state_shift_in_r²SCAN_eV": 0.68, "of_which_the_change_from_the_perfect_film_eV": 0.54, "shift_with_the_hole_eV": {"r²SCAN": 0.25, "LAK": 0.23, "HSE06": 0.25}}, {"line": "Ga 2p of atom 54", "is": "a metal with a share of the trapped electrons", "neighbours": "O at 1.84, 1.90 and 1.99 Å; nearest metal In at 2.82 Å", "from_the_defect_Å": 1.6, "in_the_perfect_film": "O at 1.79, 1.82, 1.85 and 1.89 Å; nearest metal In at 2.93 Å", "moved_from_there_Å": 0.33, "s_electrons_gained_in_r²SCAN": 0.11, "initial-state_shift_in_r²SCAN_eV": 0.07, "of_which_the_change_from_the_perfect_film_eV": 0.04, "shift_with_the_hole_eV": {"r²SCAN": -0.51, "LAK": -0.55, "HSE06": -0.56}}], "other_atoms_within_4_Å": {"columns": "the atom (and its neighbours), its distance from the defect in Å, its initial-state shift in r²SCAN, and the change in that from the perfect film, in eV", "rows": ["In 51 (4 O and 1 H, was 5 O) 2.03 0.53 0.29", "In 12 (4 O, was 5 O) 2.17 -0.05 0.22", "O 152 (In2Ga, was In4) 2.30 -0.29 -0.14", "O 159 (In4) 2.52 0.28 0.09", "O 127 (In3) 2.54 0.00 0.30", "O 81 (In3) 2.55 -0.70 -0.22", "O 177 (In3Ga) 2.70 0.12 0.00", "In 27 (6 O) 2.82 -0.67 0.12", "O 115 (InGa2) 2.91 -0.33 -0.13", "O 92 (In2Ga) 3.00 0.06 -0.03", "In 39 (6 O) 3.01 -0.16 -0.28", "O 111 (In4) 3.04 0.63 0.11", "O 87 (In4, was In3Ga) 3.07 -0.17 -0.20", "O 104 (In2Ga, was In3Ga) 3.08 -0.42 -0.15", "O 134 (In2Ga) 3.11 -0.17 -0.10", "O 170 (In3Ga) 3.17 0.21 -0.23", "O 106 (In3) 3.36 0.04 0.15", "In 37 (6 O) 3.59 0.33 0.13", "In 14 (5 O, was 6 O) 3.59 0.12 0.17", "O 140 (In3Ga, was In2Ga) 3.60 0.67 0.18", "In 24 (6 O) 3.60 0.11 0.06", "O 120 (In4) 3.64 0.21 -0.20", "Ga 65 (4 O) 3.82 -0.14 0.10", "In 43 (6 O) 3.85 0.18 0.08", "In 45 (5 O) 3.85 0.54 0.41"]}, "initial-state_shifts_in_r²SCAN_of_the_cell's_107_O": {"mean_change_from_the_perfect_film_of_the_16_within_4_Å_eV": -0.01, "greatest_eV": {"here": 0.81, "at_the_same_sites_in_the_perfect_film": 0.73}, "number_over_+0.8_eV": {"here": 1, "at_the_same_sites_in_the_perfect_film": 0}}, "rough_addition_to_the_shifts_beside_the_defect_if_it_were_alone,_with_no_background_or_free_carriers,_as_a_point_charge_in_the_film's_calculated_static_permittivity_eV": -0.17, "mean_seconds_for_one_hole_on_16_vCPUs,_with_the_last_two_starting_from_r²SCAN's_orbitals": {"the start in PBEsol": 248, "r²SCAN": 366, "LAK": 504, "HSE06": 2387}, "run_times": ["r²SCAN ground state, with core levels and field gradients, in VASP, 2 runs (180 atoms): 660 to 697 s each on 16 vCPUs (AMD EPYC, Intel Xeon).", "single points with a core hole in r²SCAN, then LAK, then HSE06, in VASP, 3 runs (180 atoms): 2,982 to 4,299 s each on 16 vCPUs (AMD EPYC, Intel Xeon).", "LAK ground state, with core levels and field gradients, in VASP (180 atoms): 1,080 s on 16 vCPUs (Intel Xeon).", "HSE06 ground state, with core levels and field gradients, in VASP (180 atoms): 2,572 s on 16 vCPUs (AMD EPYC)."]}